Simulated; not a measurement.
{"material": "amorphous Si₂₀Te₈₀", "nominal_atomic_percent": {"Si": 20.0, "Te": 80.0}, "how_its_cells_were_made": "A learned potential (a NEP) cooled 6 melts of about 100 atoms (starting temperature 1200 K) at 0.7 K/ps, under 0.3 GPa, and another, PET-MAD, annealed them. VASP, in r²SCAN+rVV10 without spin, then relaxed each glass's atoms and volume at 0 K. The melts were cooled under a load, which was chosen to bring six trial glasses near their measured densities. So fast a quench leaves more disorder than a real glass has, and the composition may really crystallise or unmix.", "cell": "Number 2 of 6. One cell's values scatter about the glass's.", "atoms_in_the_cell": {"Si": 20, "Te": 80}, "structure": {"method": "A learned potential's quench, last relaxed in r²SCAN+rVV10 by our DFT code.", "cubic_cell_side_angstrom": 15.324, "positions_angstrom": {"Si": [[4.41, 2.74, 5.87], [5.68, 9.03, 4.29], [4.58, 0.38, 4.14], [11.0, 9.98, 7.4], [9.62, 13.98, 13.93], [0.37, 3.08, 0.33], [11.46, 12.31, 1.46], [10.28, 7.06, 12.86], [11.47, 10.74, 13.94], [8.92, 7.92, 5.79], [10.86, 2.94, 2.54], [1.11, 7.81, 11.6], [12.37, 1.39, 14.7], [10.63, 2.64, 7.62], [0.28, 6.96, 0.03], [10.73, 1.15, 5.76], [4.95, 12.12, 2.63], [12.98, 1.99, 2.85], [5.1, 13.05, 11.59], [10.46, 6.39, 6.68]], "Te": [[11.71, 15.07, 12.87], [7.52, 8.71, 0.1], [12.06, 11.18, 11.4], [1.99, 2.12, 6.45], [13.1, 6.39, 15.1], [9.12, 11.64, 13.16], [4.77, 10.67, 0.6], [6.41, 3.24, 9.09], [3.55, 3.49, 12.35], [2.04, 1.23, 0.7], [11.15, 13.7, 8.57], [9.44, 6.72, 15.24], [13.27, 12.22, 15.01], [12.88, 3.61, 8.2], [14.16, 2.86, 13.65], [7.38, 6.05, 10.46], [5.53, 7.28, 14.14], [0.34, 9.58, 9.93], [9.14, 1.68, 3.86], [2.93, 13.87, 8.19], [9.87, 1.4, 9.68], [8.95, 4.42, 7.0], [8.95, 11.05, 8.45], [7.31, 7.09, 4.05], [12.53, 8.39, 13.12], [12.69, 1.79, 10.37], [2.5, 12.76, 14.68], [4.96, 4.8, 7.2], [5.54, 14.21, 13.81], [13.21, 1.09, 5.16], [5.66, 10.67, 12.16], [9.65, 14.07, 1.13], [0.49, 7.62, 2.44], [11.62, 7.74, 8.48], [1.33, 5.26, 5.19], [6.84, 11.27, 4.02], [14.22, 10.72, 3.77], [14.78, 11.61, 11.52], [0.16, 15.19, 8.52], [2.66, 12.09, 3.83], [4.39, 9.21, 6.52], [8.72, 8.38, 11.46], [5.4, 12.25, 8.04], [10.38, 2.83, 0.06], [14.62, 3.9, 2.46], [1.65, 9.29, 5.89], [5.49, 5.18, 0.62], [3.8, 5.96, 4.34], [13.44, 0.13, 1.26], [5.52, 14.53, 2.14], [12.43, 5.74, 5.25], [0.86, 11.9, 1.64], [4.42, 2.78, 3.31], [6.66, 13.97, 9.83], [7.51, 8.71, 7.76], [10.9, 5.44, 2.96], [12.86, 11.66, 7.59], [10.53, 9.98, 1.11], [8.29, 4.3, 12.36], [5.91, 0.75, 6.28], [1.44, 4.24, 9.69], [4.01, 8.55, 2.44], [1.83, 5.03, 14.98], [12.3, 12.7, 3.79], [2.67, 13.32, 10.91], [0.98, 8.89, 13.91], [11.01, 4.89, 11.85], [10.38, 9.75, 4.95], [4.69, 1.68, 10.63], [2.2, 14.98, 4.88], [3.47, 7.09, 11.02], [9.68, 14.24, 6.31], [13.19, 8.66, 1.93], [7.88, 0.22, 13.02], [14.9, 5.81, 11.07], [0.49, 1.65, 10.54], [4.41, 9.52, 9.99], [0.85, 7.06, 7.29], [5.71, 3.09, 14.2], [1.11, 15.03, 13.92]]}}, "density": {"method": "The volume that VASP's r²SCAN+rVV10 gave after the learned potential's quench.", "known_error": "It was about 4% under the measured density in 32 chalcogenide glasses and films.", "g_per_cm3": 4.97}, "thermal_conductivity": {"method": "Calculated by the harmonic theory of Allen and Feldman, in r²SCAN+rVV10 without spin, by our plane-wave PAW DFT code. That relaxed the cell's atoms again at its volume, to 0.003 eV/Å, and found its force constants by perturbation theory, at 300 eV and Γ. They were interpolated to 4×4×4 wavevectors. The long-ranged forces of the Born charges are left out in this cell, where the filled and empty levels at that k-point, which may be a defect's, lie within 0.5 eV, and the levels there are smeared by 0.05 eV. A mode's diffusivity sums its couplings to the others by the heat flux, and we gave that sum's delta function a Gaussian's standard deviation of 0.29 meV, which is four spacings of the lower half of the modes. The modes have Bose–Einstein statistics, and the structure is frozen at every temperature. Anharmonicity, the long free paths of sound waves, any electrons' heat and a film's interfaces are left out.", "known_error": "It usually reads low, and it failed its check on changes. For about 35 chalcogenide glasses and films at room temperature, it gave a median of about 0.75 of the measured value, and 0.6 to 1.15 for eight in ten. Most bulk selenides read about 0.7, as did Ge₂Sb₂Te₅, the best-measured film, while one laboratory's films and two Te-rich glasses mostly read high. It followed the changes among bulk Ge–Ga–Se glasses, but among like tellurides it did worse than assuming none. Other temperatures are unchecked, and many such glasses soften or crystallise below 600 K.", "at_300_k_w_per_m_k": 0.108, "along_x_y_and_z_at_300_k_w_per_m_k": [0.0951, 0.128, 0.0994], "by_temperature_w_per_m_k": {"100 K": 0.102, "150 K": 0.105, "200 K": 0.106, "250 K": 0.107, "300 K": 0.108, "400 K": 0.108, "500 K": 0.108, "600 K": 0.108}}, "run_times": ["r²SCAN+rVV10 relaxation, perturbation theory and Allen–Feldman sums in our DFT code (100 atoms): 3,388 s on 16 vCPUs (AMD EPYC)."]}